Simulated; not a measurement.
{"formula": "Ca3Zn3In8", "space_group": "Immm", "property": "orbital make-up of the electronic states", "method": {"name": "r²SCAN, with Löwdin's projections of the states", "program": "our DFT code", "known_error": "In our tests on 61 crystals, our DFT code and VASP agreed within 0.05 eV on a centre and 1 point on a share nine times in ten, but another choice of orbitals often changes a share by 10 to 60% of itself, and typically moves a centre by 0.1 eV, or by 0.3 for an early metal's d and 0.7 for a metal's p."}, "notes": ["Our DFT code projects the states on free atoms' orbitals, made orthogonal by Löwdin's method, and our own script averages over energy, so counts and shares are approximate.", "A shell's centre is the mean energy of the middle 80% of its filled states, over all its element's atoms, and its marks are the means around their 10% and 90% points. Its count includes its share of the bonds, so a formally empty shell has one too.", "In our tests against measurement (in arXiv:1505.05245 and arXiv:2007.11150), r²SCAN put the d states of Zn and Cd 1.6 to 3.2 eV too high.", "Energies are from the Fermi level, and states are counted down to −17 eV. A shell may have gaps between its marks, so its centre is a mean and needn't be a level. Weight in a distant band can pull a mark far out, and the centre too.", "Densities of states are of both spins, and are converged to about 5%, except beside narrow peaks and in dips. Those at the Fermi level are averaged over about 0.1 eV, so beside a steep edge they take in its tail.", "The rest of the states lies in shells that aren't named, such as most elements' outer s, or in no orbital, as between the atoms. Most metals' empty p shells aren't projected on, so their neighbours' counts and shares take in part of that weight.", "The empty d shell of Ca is projected on for the shares, and not for the counts.", "The d shell of Ca is wide enough to take in part of the neighbours' states, so its weight at the Fermi level can be too high.", "These states are calculated without spin–orbit coupling, which would split In 5p."], "caution": "The crystal's structure or ground state is in some doubt; see the notes after the results.", "structure": {"cell": {"a": 4.77, "b": 10.502, "c": 13.324}, "sites": [["Ca", "2a", 0, 0, 0], ["Ca", "4i", 0, 0, 0.2868], ["Zn", "2d", 0.5, 0, 0.5], ["Zn", "4h", 0, 0.1368, 0.5], ["In", "8l", 0, 0.298, 0.1393], ["In", "8l", 0, 0.3596, 0.3646]], "relaxed_in": "r²SCAN", "starting_structure": "a guess, made by putting other elements into a known structure and scaling its cell"}, "values": {"filled_shells": {"Zn 3d": {"electrons_per_atom": 10.0, "centre_eV": -7.78, "lower_mark_eV": -8.1, "upper_mark_eV": -7.5}, "In 5s": {"electrons_per_atom": 1.2, "centre_eV": -5.76, "lower_mark_eV": -8.7, "upper_mark_eV": -1.8}, "In 5p": {"electrons_per_atom": 2.5, "centre_eV": -3.0, "lower_mark_eV": -7.2, "upper_mark_eV": -0.7}}, "states_at_the_fermi_level_per_eV_per_atom": 0.31, "mean_states_per_eV_per_atom_in_ranges_from_the_fermi_level": {"−1.5 to 0 eV": 0.38, "−0.3 to 0 eV": 0.3, "0 to 0.3 eV": 0.34, "0 to 1.5 eV": 0.4}, "shares_at_the_fermi_level_percent": {"In 5p": 50, "Ca 3d": 21, "In 5s": 12, "Zn 3d": 1, "the rest": 16}, "states_at_the_fermi_level_per_eV_per_atom_of_its_element": {"Ca 3d": 0.3, "Zn 3d": 0.008, "In 5s": 0.069, "In 5p": 0.28}}, "ground_state": {"method": "r²SCAN", "program": "our DFT code", "energy_above_hull_meV_per_atom": 64, "magnetic_order": "none"}, "notes_on_the_results": {"notes": ["Within 1.5 eV of the Fermi level the density of states, per eV and atom and averaged over about 0.1 eV, is highest (0.48) at +1.30 eV. Within 1.5 eV of the Fermi level it is lowest (0.30) at +0.35 eV.", "The remaining notes are on the crystal's structure and ground state.", "The crystal's relaxation moved far from the starting structure."]}, "run_times": {"this_property": ["Our DFT code, r²SCAN single point with density of states, 2 runs (14 atoms, 8×8×8 k-mesh, 15×15×15 k-mesh for the density of states): 1.8 min each on 16 vCPUs (AMD EPYC).", "Of these, the runs added for the analysis of the shells (methods run: r²SCAN) used 29 vCPU-minutes.", "Of these, the runs added for the analysis of the Fermi level (methods run: r²SCAN) used 28 vCPU-minutes.", "A calculation may also rest on runs that weren't added for it."]}}